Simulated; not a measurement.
{"formula": "Ba2TcO4", "space_group": "I4/mmm", "property": "refractive index and optical absorption", "method": {"name": "r²SCAN by independent particles, moved to HSE06's gap, without excitons, local fields, phonons or spin–orbit coupling", "program": "dft", "known_error": "We have no test on magnets, and in our tests on 54 other crystals with direct gaps over 1.2 eV, it missed the refractive index measured below the gap by 3% on average."}, "notes": ["In a magnet one shift for all transitions is crude, and those within an ion's own shell, which colour many such crystals, are missing.", "The onsets share the error of HSE06's gap. In our one test on a magnet of a 4d or 5d metal HSE06's gap was about 2 eV wider than the measured one, and in 44 magnetic insulators of 3d metals it missed by 0.7 eV on average.", "The remaining notes are on the crystal's structure and ground state.", "r²SCAN can choose the wrong magnetic order, or give one to a crystal that really has none."], "caution": "Some of these results are doubtful; see the notes after them.", "values": {"refractive_index_at_long_wavelengths": 2.26, "electronic_permittivity": 5.12, "refractive_index_at_589_nm": 2.4, "refractive_index_at_589_nm_by_polarisation": {"across c": 2.47, "along c": 2.24}, "birefringence_at_long_wavelengths": 0.128, "birefringence_at_589_nm": 0.229, "abbe_number": 9.9, "onset_of_direct_absorption_at_1_per_μm_eV": 3.2, "onset_above_band_gap_eV": 0.29, "onset_of_direct_absorption_at_10_per_μm_eV": 3.31, "direct_absorption_at_589_nm_per_μm": 0, "efficiency_of_an_ideal_solar_cell_0.5_μm_thick_by_direct_absorption_percent": 2.6}, "structure": {"cell": {"a": 4.025, "c": 13.412}, "sites": [["Ba", "4e", 0, 0, 0.3543], ["Tc", "2a", 0, 0, 0], ["O", "4c", 0, 0.5, 0], ["O", "4e", 0, 0, 0.1531]], "relaxed_in": "r²SCAN", "starting_structure": "a calculated one from the Open Quantum Materials Database"}, "ground_state": {"method": "r²SCAN", "program": "dft", "energy_above_hull_meV_per_atom": 0, "magnetic_order": "antiferromagnetic"}, "notes_on_the_results": {"notes": ["Every transition is moved up by 1.27 eV, which makes the least direct gap 3.07 eV, as in HSE06. The band gap in HSE06 is 2.91 eV, and without phonons nothing is absorbed between the two.", "The transition across r²SCAN's least direct gap is forbidden or nearly so: its Kane energy 2|p|²/m is under 0.01 eV. The first transition at that point whose mean Kane energy is 1 eV or more lies 1.58 eV higher.", "Some polarisation reaches 1 per μm at 3.18 eV, and at 3.29 eV all of them do, a spread of 0.11 eV. By axis, it is first reached at 3.19 eV across c and 3.29 eV along c.", "Up to 10 eV, the mean ε₂, smoothed by 0.1 eV, has peaks of 10 at 3.5 eV, 4.1 at 5.8 eV and 6.6 at 8.0 eV.", "Sunlight (AM1.5G) offers 2.4 mA/cm² above the band gap of 2.91 eV, of which a film 500 nm thick on a mirror, with no reflection at its front, absorbs 1.1 by direct transitions. With only the radiative loss of a perfect absorber with that gap, a film's efficiency would be 2.6%.", "The order of its spins splits polarisations that the given structure makes alike, so the spread of the onsets is unsure, and the birefringence may owe something to that order.", "The remaining notes are on the crystal's structure and ground state.", "Without a U, the gap in r²SCAN of a compound with moments on an open d shell can be several times too narrow."]}, "run_times": {"this_property": ["HSE06 single point with band energies (14 atoms, 36 k-points, bands at 6 k-points, spin-polarised): 20 s on 16 vCPUs (AMD EPYC).", "r²SCAN single point with independent-particle optics (14 atoms, 200 k-points, 100-point k-mesh for the optics, 135 bands, k·p interpolation between the k-points, spin-polarised): 33 s on 16 vCPUs (AMD EPYC).", "r²SCAN single point with independent-particle optics (14 atoms, 200 k-points, 1 k-point for the optics, 51 empty bands, spin-polarised): 26 s on 16 vCPUs (AMD EPYC).", "Together these used 21 vCPU-minutes."]}}